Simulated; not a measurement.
{"formula": "TiVO3", "space_group": "R3c", "property": "infrared spectrum", "method": {"name": "r²SCAN+U (U = 1.4 eV on Ti and 1 eV on V), from the harmonic vibrations at Γ and the Born charges, with those charges from Berry phases, and with the electronic permittivity in HSE06", "program": "dft", "known_error": "In our tests of r²SCAN on 200 measured infrared and Raman lines of 41 crystals, half of the frequencies were within 1.6% and nine in ten within 7%, soft ones worst, but no intensity was compared with a measurement; none of those tests was on a magnet."}, "notes": ["In our tests HSE06's electronic permittivity was 5% below the measured one in MnO, and 7 to 25% below PBEsol+U's in four oxides.", "By symmetry, the optical modes are 4A1 + 9E, seen in both Raman and infrared spectra; and 5A2, seen in neither.", "Only a few kinds of bond are examined in naming a mode's motion, so it may also stretch others.", "The lines are at their harmonic, transverse frequencies. Stability away from Γ wasn't calculated. Intensities are areas, averaged over directions and for a mole of the formula as it's written. A relative one has the largest as 100, and is null where symmetry forbids the line. Brackets give the direction of the field that is absorbed. Only the main shares of the kinetic energy are given.", "The remaining notes are on the crystal's structure and ground state.", "In our tests on oxides, the gap in r²SCAN with a U missed measured ones by 0.5 eV on average, and was about as often too wide as too narrow.", "r²SCAN+U can choose the wrong magnetic order, or give one to a crystal that really has none."], "caution": "The crystal's structure or ground state is in some doubt; see the notes after the results.", "structure": {"cell": {"a": 5.079, "c": 13.973}, "sites": [["Ti", "6a", 0, 0, 0], ["V", "6a", 0, 0, 0.2003], ["O", "18b", 0.0122, 0.3689, 0.2685]], "relaxed_in": "r²SCAN+U (U = 1.4 eV on Ti and 1 eV on V)", "starting_structure": "a calculated one from the Materials Project"}, "values": {"infrared_active_lines": 13, "strongest_line_cm-1": 437, "its_intensity_km_per_mol": 1998, "total_intensity_km_per_mol": 7048, "highest_polar_longitudinal_frequency_cm-1": 677, "lines": [{"frequency_cm-1": 214, "symmetry": "E (⊥ c)", "relative_intensity": 65, "raman_active": true, "kinetic_energy": "Ti 56%, V 35%"}, {"frequency_cm-1": 222, "symmetry": "A1 (∥ c)", "relative_intensity": 26, "raman_active": true, "kinetic_energy": "Ti 52%, V 40%"}, {"frequency_cm-1": 234, "symmetry": "A2", "relative_intensity": null, "raman_active": false, "kinetic_energy": "V 64%, Ti 32%"}, {"frequency_cm-1": 266, "symmetry": "E (⊥ c)", "relative_intensity": 4, "raman_active": true, "kinetic_energy": "O 37%, V 36%, Ti 27%"}, {"frequency_cm-1": 284, "symmetry": "E (⊥ c)", "relative_intensity": 0, "raman_active": true, "kinetic_energy": "O 58%, V 35%"}, {"frequency_cm-1": 312, "symmetry": "A1 (∥ c)", "relative_intensity": 20, "raman_active": true, "kinetic_energy": "O 84%", "motion": "stretches Ti–O"}, {"frequency_cm-1": 321, "symmetry": "E (⊥ c)", "relative_intensity": 7, "raman_active": true, "kinetic_energy": "Ti 47%, O 32%, V 21%", "motion": "stretches Ti–O"}, {"frequency_cm-1": 382, "symmetry": "A2", "relative_intensity": null, "raman_active": false, "kinetic_energy": "O 65%, Ti 31%", "motion": "stretches Ti–O"}, {"frequency_cm-1": 386, "symmetry": "E (⊥ c)", "relative_intensity": 16, "raman_active": true, "kinetic_energy": "O 80%, V 17%"}, {"frequency_cm-1": 388, "symmetry": "A2", "relative_intensity": null, "raman_active": false, "kinetic_energy": "Ti 36%, O 34%, V 31%"}, {"frequency_cm-1": 437, "symmetry": "E (⊥ c)", "relative_intensity": 100, "raman_active": true, "kinetic_energy": "O 85%", "motion": "stretches Ti–O"}, {"frequency_cm-1": 457, "symmetry": "E (⊥ c)", "relative_intensity": 7, "raman_active": true, "kinetic_energy": "O 89%"}, {"frequency_cm-1": 484, "symmetry": "A1 (∥ c)", "relative_intensity": 37, "raman_active": true, "kinetic_energy": "O 78%, V 21%"}, {"frequency_cm-1": 493, "symmetry": "A1 (∥ c)", "relative_intensity": 27, "raman_active": true, "kinetic_energy": "O 98%", "motion": "stretches Ti–O"}, {"frequency_cm-1": 513, "symmetry": "A2", "relative_intensity": null, "raman_active": false, "kinetic_energy": "O 98%"}, {"frequency_cm-1": 555, "symmetry": "E (⊥ c)", "relative_intensity": 24, "raman_active": true, "kinetic_energy": "O 95%", "motion": "stretches Ti–O"}, {"frequency_cm-1": 582, "symmetry": "E (⊥ c)", "relative_intensity": 20, "raman_active": true, "kinetic_energy": "O 82%", "motion": "stretches Ti–O"}, {"frequency_cm-1": 644, "symmetry": "A2", "relative_intensity": null, "raman_active": false, "kinetic_energy": "O 99%", "motion": "stretches Ti–O"}]}, "ground_state": {"method": "r²SCAN+U", "program": "dft", "energy_above_hull_meV_per_atom": 16, "magnetic_order": "antiferromagnetic"}, "notes_on_the_results": {"notes": ["The Born charges, as means over directions and each element's atoms, are 6.83 for Ti, 0.77 for V and −2.53 for O. A line's dipole needn't follow from the mean Born charges, since their principal values run from −3.89 to −1.28 for O.", "The remaining notes are on the crystal's structure and ground state.", "The crystal lies 16 meV per atom above another structure of this formula, one from the Materials Project in space group R-3."]}, "run_times": {"this_property": ["r²SCAN+U finite-difference Γ-point phonons with their ground state (10 atoms, 6×6×6 k-mesh, spin-polarised): 9.2 min on 16 vCPUs (AMD EPYC).", "r²SCAN+U single point with Berry-phase polarisation, 11 runs (10 atoms, 8×8×8 k-mesh, spin-polarised): 42 to 92 s each on 16 vCPUs (AMD EPYC), summing to 15 min.", "HSE06 single point (10 atoms, 108 k-points, spin-polarised): 40 s on 16 vCPUs (AMD EPYC).", "HSE06 DFPT permittivity and Born charges with their ground state (10 atoms, 108 k-points, 144-point k-mesh for the field's response in a reduced basis, 864-point k-mesh for the sum of the electric susceptibility, 3×3×3 k-mesh for the exact exchange in that response, spin-polarised): 26 min on 32 vCPUs (AMD EPYC).", "Together these used 21 vCPU-hours."]}}